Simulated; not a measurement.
{"formula": "KCl", "space_group": "Fm-3m", "property": "the elastic constants, and the bulk, shear and Young's moduli", "method": {"name": "small strains, starting from the crystal as relaxed in optB88-vdW", "program": "VASP 6.6.1", "run_in": "optB88-vdW", "as_run": ["VASP strained the relaxed crystal, in optB88-vdW."], "in_general": "The cell is strained slightly along each independent direction, its atoms are relaxed, and the elastic constants are read from the stresses, in the ground state's own method and magnetic order. The moduli are Hill's means for a dense polycrystal at 0 K. They say how a perfect crystal gives at first, and nothing of when it yields or breaks. Our DFT code, VASP or ABINIT gives the forces and stresses, and our own scripts fit the constants to them. Outside our DFT code they also relax the atoms, and they correct VASP's stress for its cutoff."}, "notes": ["VASP strained the relaxed crystal, in optB88-vdW."], "caution": "Some of these results are doubtful; see the notes after them.", "structure": {"cell": {"a": 6.248}, "sites": [["K", "4a", 0, 0, 0], ["Cl", "4b", 0.5, 0.5, 0.5]], "relaxed_in": "optB88-vdW", "starting_structure": "a measured one from the Crystallography Open Database"}, "values": {"bulk_modulus_in_GPa": 20, "shear_modulus_in_GPa": 11, "Young's_modulus_in_GPa": 27}, "notes_on_the_results": {"notes": ["Elastic constants in GPa (atoms relaxed under strains of about 1%): C₁₁ = 51.0, C₁₂ = 5.1, C₄₄ = 6.1.", "A polycrystal, by Hill's mean: bulk modulus 20.4 GPa, shear modulus 10.7 GPa, Young's modulus 27.3 GPa, Poisson's ratio 0.28. The crystal is so anisotropic that the mean is only a rough guide, since Reuss's and Voigt's bounds put the shear modulus between 8.6 and 12.8 GPa."]}, "run_times": {"this_calculation": ["The learned potential PET-OMat, finite-difference Hessian to precondition DFT's relaxation, 2 runs (2 atoms): 1 s each on 4 vCPUs (AMD EPYC).", "VASP, optB88-vdW relaxation in a fixed cell for the elastic constants, 2 runs (2 atoms, 7×7×7 k-mesh, 1 step): 20 s each on 16 vCPUs (AMD EPYC).", "Together these used 11 vCPU-minutes."]}}